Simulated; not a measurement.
{"material": "Pd on AlGaAs₂(001)", "family": "semiconductors under one contact", "design": {"semiconductor": "AlGaAs2", "face": "(001)", "contact": "Pd"}, "name": "Pd on AlGaAs₂(001)", "semiconductor": "AlGaAs2", "semiconductor_face": "(001)", "contact": "Pd", "contact_structure": "fcc", "contact_space_group": "Fm-3m", "spin": "none, so any magnetic order is left out", "terminating_element": null, "segregated_element": null, "method": "Periodic cells of alternating semiconductor and contact, each with two interfaces and its own orientation of the contact, which takes the strain. The learned potential PET-MAD chose each cell's endings and arrangement. Our DFT code then relaxed all but the semiconductor's middle in r²SCAN (PAW, 480 eV). A barrier joins r²SCAN's Fermi level to the bulk's HSE06 band edges through the electrostatic potential in that middle, with spin–orbit coupling in the valence edge. It and the interface energy are means of the cell's two interfaces. The interface energy is against the bulk semiconductor and the strained contact, whose strain energy is the learned potential's, at the chemical potentials given, which are in the middle of any range that is left free, and against the pure element for any added atoms. That with no reservoir has each cell at the potentials that favour it least, of those that the two crystals allow with the difference between the two mixed elements held as given. A relaxation has settled once its forces are under 0.12 eV/Å and the next step promises under 0.03 eV, or once they are under 0.35 eV/Å and two steps have gained under 0.03 eV.", "check_against_measurements": {"summary": "The calculated electron barriers were compared with 84 published values, for cleanly laid metals and a few silicides on 16 semiconductors, and their difference between two semiconductors under one contact was 0.42 eV off (root mean square), or 0.38 eV without two partly finished cases. Diamond, SiC, GaN and ZnO were then set aside, as their barriers had been 0.6 to 1.2 eV off in separate checks of changing the contact, and on the other eleven it was 0.30 eV off, against 0.58 eV for predicting none, with barriers that were 0.16 eV too low on average, and nearly 0.4 eV on ZnS, ZnTe and CdTe. The difference between two contacts on one III–V crystal was worse than predicting none, and so was that between two nitrides or other such compounds on Si or Ge. On Ge, counting a later comparison, six of the seven contacts that were calculated under 0.35 eV measure 0.49 to 0.60. The ordered alloys, InAs, GaSb, AlSb, AlP, BP, BAs, BeTe, CdSe, the polar faces of CdS, compound contacts on any of these but Si and Ge, hole barriers, interface energies and the effect of changing the face are unchecked.", "properties": {"electron barrier": {"bar": "missed, with an error in a change of 0.42 eV, against a bar of 0.40 and 1.50 for predicting no change, once two partly finished cases are counted", "least_change_taken_as_resolved": "0.45 eV"}}, "failed": {"a barrier's change between two contacts on one III–V crystal": "an error in a change of 0.22 eV, against a bar of 0.40 and 0.17 for predicting no change", "a barrier's change between two nitrides or other such compounds on Si or Ge": "an error in a change of 0.36 eV, against a bar of 0.40 and 0.26 for predicting no change"}}, "notes": ["arsenic's chemical potential is against its layers as r²SCAN relaxed them, which lie much further apart than in grey arsenic", "every interface is clean and at 0 K; the search lets the outer 3 to 4 Å of each crystal mix, which for a reactive metal can take up most or all of the contact, as that may be only 11 Å thick", "the search is short and can miss the lowest arrangement, and the barriers have no image lowering or band bending", "the k-mesh is shifted to leave out the zone's centre, so states at a band's very edge aren't sampled; a negative barrier means that the Fermi level lies in the band, and its size is rough", "VASP supplied the band edges' small steps from the k-mesh to the true extrema, and the spin–orbit shift", "the two mixed elements' chemical potentials differ as the energies of formation of AlAs and GaAs do, or as nearly as the contact allows", "AlGaAs₂ is an ordered crystal, which stands for the alloy with equal parts", "a parent compound's calculated gap is 0.2 to 0.4 eV too narrow, so this crystal's is probably narrower than the real alloy's"], "caution": "Some of these results are doubtful; see the notes after them.", "electron_barrier_eV": 1.01, "hole_barrier_eV": 0.73, "hse06_band_gap_eV": 1.74, "interface_energy_J_per_m2": -1.16, "interface_energy_with_no_reservoir_J_per_m2": -0.95, "values_are": "means over the cells", "cells_without_a_result": 0, "barrier_standard_error_eV": 0.07, "barrier_standard_error_is": "from the 0.14 eV by which such a contact's cells usually scatter", "chemical_potentials_against_the_elements_eV": {"Al": -0.79, "Ga": -0.45, "As": -0.45, "Pd": 0.0}, "cells": [{"contact_face": "(110)", "contact_strains_percent": [2.7, -3.1], "area_angstrom2": 96.7, "formula": "Al31As47Ga25Pd82", "electron_barrier_eV": 1.03, "hole_barrier_eV": 0.71, "interface_energy_J_per_m2": -1.29, "depth_of_the_deepest_atom_whose_bonding_differs_from_the_bulks_angstrom": 4.3, "k_mesh": [4, 2, 1], "largest_force_eV_per_angstrom": 0.076, "relaxation_settled": true, "thickest_mixed_layer_angstrom": 4.4, "contact_atoms": 82, "contact_atoms_over_3.6_angstrom_from_the_semiconductors": 21, "structure_from_the_learned_potential": {"lattice_angstrom": [[8.029, 0.0, 0.0], [0.0, 12.044, 0.0], [1.143, -0.151, 35.688]], "species": ["Pd", "Pd", "Pd", "Pd", "Pd", "Pd", "Pd", "Pd", "Pd", "Al", "Al", "Pd", "Pd", "Pd", "Pd", "Pd", "Pd", "Pd", "Al", "Ga", "Al", "Al", "Al", "Al", "Pd", "Pd", "Pd", "Pd", "Pd", "Pd", "Pd", "Pd", "Pd", "Pd", "Pd", "As", "As", "As", "As", "As", "As", "Ga", "Ga", "Ga", "Ga", "Ga", "Ga", "As", "As", "As", "As", "As", "As", "Al", "Al", "Al", "Al", "Al", "Al", "As", "As", "As", "As", "As", "As", "Ga", "Ga", "Ga", "Ga", "Ga", "Ga", "As", "As", "As", "As", "As", "As", "Al", "Al", "Al", "Al", "Al", "Al", "As", "As", "As", "As", "As", "As", "Ga", "Ga", "Ga", "Ga", "Ga", "Ga", "As", "As", "As", "As", "As", "As", "Al", "Al", "Al", "Al", "Al", "Al", "As", "As", "As", "As", "As", "As", "Ga", "Ga", "Ga", "Ga", "Ga", "Ga", "Pd", "Pd", "As", "Pd", "As", "Pd", "Pd", "Pd", "As", "Pd", "Pd", "Pd", "Pd", "Pd", "As", "Pd", "As", "Al", "Pd", "Al", "Al", "Pd", "Pd", "Pd", "Pd", "Pd", "Pd", "Al", "Al", "Al", "Pd", "Pd", "Pd", "Pd", "Pd", "Pd", "Pd", "Pd", "Pd", "Pd", "Pd", "Pd", "Pd", "Pd", "Pd", "Pd", "Pd", "Pd", "Pd", "Pd", "Pd", "Pd", "Pd", "Pd", "Pd", "Pd", "Pd", "Pd", "Pd", "Pd", "Pd", "Pd", "Pd", "Pd", "Pd", "Pd"], "cartesian_positions_angstrom": [[0.182, 0.091, -14.029], [3.053, 4.15, -14.016], [4.689, 10.848, -14.032], [1.163, 9.442, -14.025], [7.366, 2.752, -13.948], [3.897, 1.444, -13.958], [2.202, 6.837, -13.964], [5.549, 8.089, -13.935], [6.467, 5.426, -13.842], [3.399, 8.964, -12.979], [6.088, 0.714, -12.795], [1.58, 2.095, -12.656], [6.904, 10.128, -12.607], [0.812, 4.804, -12.577], [2.323, 11.422, -12.61], [7.955, 7.523, -12.55], [5.25, 3.291, -12.37], [4.275, 6.198, -12.178], [2.93, 3.935, -11.598], [3.661, 1.219, -11.421], [5.822, 8.074, -11.451], [1.938, 6.767, -11.432], [0.945, 9.638, -11.372], [7.579, 3.014, -11.291], [4.642, 11.005, -11.284], [0.0, 0.262, -11.178], [6.81, 5.527, -10.939], [3.393, 8.549, -10.547], [5.858, 1.568, -10.103], [1.807, 2.089, -9.938], [6.533, 9.944, -9.863], [4.584, 4.269, -9.821], [2.257, 11.036, -9.802], [1.631, 5.089, -9.739], [5.473, 7.207, -9.15], [4.346, 10.171, -8.67], [7.662, 6.006, -8.62], [3.877, 2.047, -8.567], [7.807, 1.947, -8.55], [0.421, 10.058, -8.467], [3.5, 5.958, -8.42], [7.85, 3.995, -7.164], [0.102, 7.995, -7.166], [4.081, 8.182, -7.123], [4.073, 0.064, -7.094], [8.073, 12.046, -7.071], [3.915, 3.958, -6.994], [6.06, -0.003, -5.662], [5.941, 4.015, -5.637], [6.1, 8.042, -5.699], [2.054, 0.01, -5.664], [1.848, 4.004, -5.679], [2.075, 8.019, -5.688], [6.022, 10.037, -4.256], [6.022, 2.007, -4.256], [6.022, 6.022, -4.256], [2.007, 10.037, -4.256], [2.007, 2.007, -4.256], [2.007, 6.022, -4.256], [0.0, 10.037, -2.844], [0.0, 2.007, -2.844], [0.0, 6.022, -2.844], [4.015, 10.037, -2.844], [4.015, 2.007, -2.844], [4.015, 6.022, -2.844], [0.0, 0.0, -1.422], [8.029, 4.015, -1.422], [8.029, 8.029, -1.422], [4.015, 12.044, -1.422], [4.015, 4.015, -1.422], [4.015, 8.029, -1.422], [6.022, 0.0, 0.0], [6.022, 4.015, 0.0], [6.022, 8.029, 0.0], [2.007, 0.0, 0.0], [2.007, 4.015, 0.0], [2.007, 8.029, 0.0], [6.022, 10.037, 1.411], [6.022, 2.007, 1.411], [6.022, 6.022, 1.411], [2.007, 10.037, 1.411], [2.007, 2.007, 1.411], [2.007, 6.022, 1.411], [0.0, 10.037, 2.822], [0.0, 2.007, 2.822], [0.0, 6.022, 2.822], [4.015, 10.037, 2.822], [4.015, 2.007, 2.822], [4.015, 6.022, 2.822], [0.0, 0.0, 4.245], [8.029, 4.015, 4.245], [8.029, 8.029, 4.245], [4.015, 12.044, 4.245], [4.015, 4.015, 4.245], [4.015, 8.029, 4.245], [6.029, 0.008, 5.713], [6.015, 3.975, 5.663], [6.035, 8.051, 5.662], [2.018, 0.039, 5.692], [1.998, 3.997, 5.676], [1.996, 7.989, 5.647], [2.024, 10.011, 6.987], [5.964, 6.009, 6.999], [6.041, 10.034, 7.114], [1.957, 5.995, 7.082], [2.02, 2.042, 7.166], [5.974, 2.013, 7.165], [3.988, 6.068, 8.438], [0.106, 10.164, 8.497], [3.984, 9.868, 8.449], [-0.019, 2.154, 8.561], [7.928, 5.976, 8.441], [3.995, 2.183, 8.645], [3.914, 12.0, 9.537], [4.458, 7.96, 10.039], [0.093, 0.35, 10.184], [-0.084, 4.12, 10.161], [8.221, 8.032, 9.791], [4.389, 4.732, 10.462], [1.151, 10.293, 10.838], [6.444, 6.489, 10.759], [5.815, 11.613, 11.163], [4.058, 2.468, 11.404], [1.652, 6.89, 11.566], [6.405, 9.194, 11.189], [1.932, 4.402, 11.736], [3.338, 11.871, 11.917], [1.682, 1.763, 11.917], [6.284, 4.104, 12.039], [7.057, 1.454, 12.375], [3.963, 6.587, 12.237], [0.498, 8.7, 13.161], [-0.014, 5.952, 13.14], [2.733, 9.738, 13.087], [0.924, 11.602, 13.293], [6.162, 7.605, 13.054], [4.079, 4.054, 13.444], [6.154, 10.931, 13.488], [4.868, 1.182, 13.531], [0.323, 3.435, 13.576], [2.615, 2.005, 14.247], [4.519, 8.686, 14.462], [2.055, 4.78, 14.628], [6.191, 3.105, 14.621], [5.429, 5.833, 14.559], [3.583, 11.359, 14.68], [7.236, 0.768, 14.972], [1.11, 7.128, 15.074], [-0.001, 10.117, 15.134], [6.846, 7.997, 15.836], [2.208, 9.262, 15.901], [7.681, 5.264, 15.981], [1.355, 12.029, 16.041], [0.559, 2.655, 15.994], [4.902, 1.237, 16.074], [3.296, 6.693, 16.06], [4.082, 3.913, 16.085], [5.863, 10.684, 16.119], [1.883, 4.66, 17.473], [6.327, 3.288, 17.467], [2.723, 1.965, 17.47], [0.968, 7.289, 17.516], [5.499, 5.961, 17.445], [0.069, 9.976, 17.554], [4.555, 8.652, 17.393], [7.194, 0.654, 17.486], [3.58, 11.297, 17.487], [7.69, 5.286, 18.9], [4.102, 3.972, 18.878], [0.53, 2.65, 18.866], [6.771, 7.96, 18.846], [3.243, 6.631, 18.876], [5.844, 10.671, 18.877], [2.298, 9.29, 18.846], [4.956, 1.3, 18.89], [1.388, 12.004, 18.887], [5.49, 5.961, 20.276], [1.867, 4.646, 20.322], [6.353, 3.305, 20.288], [4.544, 8.654, 20.192], [0.973, 7.263, 20.328], [3.606, 11.346, 20.267], [0.035, 9.942, 20.288], [2.739, 1.982, 20.278], [7.194, 0.64, 20.262]]}, "structure_relaxed_in_r2scan": {"lattice_angstrom": [[8.029, 0.0, 0.0], [0.0, 12.044, 0.0], [1.135, -0.152, 35.692]], "species": ["Pd", "Pd", "Pd", "Pd", "Pd", "Pd", "Pd", "Pd", "Pd", "Al", "Al", "Pd", "Pd", "Pd", "Pd", "Pd", "Pd", "Pd", "Al", "Ga", "Al", "Al", "Al", "Al", "Pd", "Pd", "Pd", "Pd", "Pd", "Pd", "Pd", "Pd", "Pd", "Pd", "Pd", "As", "As", "As", "As", "As", "As", "Ga", "Ga", "Ga", "Ga", "Ga", "Ga", "As", "As", "As", "As", "As", "As", "Al", "Al", "Al", "Al", "Al", "Al", "As", "As", "As", "As", "As", "As", "Ga", "Ga", "Ga", "Ga", "Ga", "Ga", "As", "As", "As", "As", "As", "As", "Al", "Al", "Al", "Al", "Al", "Al", "As", "As", "As", "As", "As", "As", "Ga", "Ga", "Ga", "Ga", "Ga", "Ga", "As", "As", "As", "As", "As", "As", "Al", "Al", "Al", "Al", "Al", "Al", "As", "As", "As", "As", "As", "As", "Ga", "Ga", "Ga", "Ga", "Ga", "Ga", "Pd", "Pd", "As", "Pd", "As", "Pd", "Pd", "Pd", "As", "Pd", "Pd", "Pd", "Pd", "Pd", "As", "Pd", "As", "Al", "Pd", "Al", "Al", "Pd", "Pd", "Pd", "Pd", "Pd", "Pd", "Al", "Al", "Al", "Pd", "Pd", "Pd", "Pd", "Pd", "Pd", "Pd", "Pd", "Pd", "Pd", "Pd", "Pd", "Pd", "Pd", "Pd", "Pd", "Pd", "Pd", "Pd", "Pd", "Pd", "Pd", "Pd", "Pd", "Pd", "Pd", "Pd", "Pd", "Pd", "Pd", "Pd", "Pd", "Pd", "Pd", "Pd", "Pd"], "cartesian_positions_angstrom": [[0.184, 0.099, -14.002], [3.054, 4.164, -14.016], [4.694, 10.847, -14.021], [1.161, 9.455, -14.028], [7.374, 2.772, -13.965], [3.893, 1.45, -13.974], [2.174, 6.835, -13.978], [5.578, 8.098, -13.947], [6.479, 5.431, -13.826], [3.406, 8.947, -13.004], [6.093, 0.724, -12.813], [1.591, 2.112, -12.658], [6.91, 10.135, -12.566], [0.813, 4.823, -12.559], [2.333, 11.438, -12.604], [7.961, 7.535, -12.547], [5.248, 3.303, -12.369], [4.277, 6.193, -12.2], [2.925, 3.947, -11.609], [3.667, 1.257, -11.452], [5.831, 8.051, -11.473], [1.971, 6.799, -11.468], [0.98, 9.629, -11.419], [7.583, 3.002, -11.366], [4.651, 11.05, -11.29], [0.006, 0.27, -11.154], [6.795, 5.514, -10.93], [3.449, 8.568, -10.559], [5.864, 1.591, -10.093], [1.794, 2.072, -9.93], [6.452, 9.912, -9.837], [4.561, 4.302, -9.83], [2.271, 11.006, -9.805], [1.651, 5.129, -9.746], [5.476, 7.195, -9.155], [4.312, 10.138, -8.61], [7.663, 5.992, -8.624], [3.884, 2.039, -8.568], [7.8, 1.93, -8.534], [0.401, 10.074, -8.482], [3.494, 5.969, -8.381], [7.855, 3.991, -7.176], [0.088, 8.002, -7.196], [4.065, 8.162, -7.108], [4.072, 0.063, -7.095], [8.069, 12.033, -7.069], [3.925, 3.967, -7.008], [6.056, -0.001, -5.654], [5.946, 4.01, -5.636], [6.1, 8.038, -5.7], [2.057, 0.009, -5.66], [1.853, 3.999, -5.684], [2.051, 8.022, -5.682], [6.022, 10.037, -4.256], [6.022, 2.007, -4.256], [6.022, 6.022, -4.256], [2.007, 10.037, -4.256], [2.007, 2.007, -4.256], [2.007, 6.022, -4.256], [0.0, 10.037, -2.844], [0.0, 2.007, -2.844], [0.0, 6.022, -2.844], [4.015, 10.037, -2.844], [4.015, 2.007, -2.844], [4.015, 6.022, -2.844], [0.0, 0.0, -1.422], [8.029, 4.015, -1.422], [8.029, 8.029, -1.422], [4.015, 12.044, -1.422], [4.015, 4.015, -1.422], [4.015, 8.029, -1.422], [6.022, 0.0, 0.0], [6.022, 4.015, 0.0], [6.022, 8.029, 0.0], [2.007, 0.0, 0.0], [2.007, 4.015, 0.0], [2.007, 8.029, 0.0], [6.022, 10.037, 1.411], [6.022, 2.007, 1.411], [6.022, 6.022, 1.411], [2.007, 10.037, 1.411], [2.007, 2.007, 1.411], [2.007, 6.022, 1.411], [0.0, 10.037, 2.822], [0.0, 2.007, 2.822], [0.0, 6.022, 2.822], [4.015, 10.037, 2.822], [4.015, 2.007, 2.822], [4.015, 6.022, 2.822], [0.0, 0.0, 4.245], [8.029, 4.015, 4.245], [8.029, 8.029, 4.245], [4.015, 12.044, 4.245], [4.015, 4.015, 4.245], [4.015, 8.029, 4.245], [6.028, 0.006, 5.708], [6.014, 3.977, 5.652], [6.033, 8.055, 5.662], [2.017, 0.04, 5.682], [2.002, 4.008, 5.67], [1.998, 7.994, 5.641], [2.048, 10.015, 6.994], [5.961, 6.008, 7.003], [6.053, 10.039, 7.137], [1.984, 6.008, 7.088], [2.029, 2.047, 7.158], [5.98, 2.014, 7.158], [4.003, 6.076, 8.462], [0.131, 10.154, 8.499], [3.988, 9.876, 8.463], [-0.012, 2.169, 8.56], [7.938, 5.976, 8.429], [4.002, 2.195, 8.622], [3.95, 12.029, 9.543], [4.439, 7.977, 10.069], [0.01, 0.344, 10.158], [-0.071, 4.141, 10.15], [8.186, 8.014, 9.786], [4.355, 4.723, 10.476], [1.106, 10.288, 10.83], [6.42, 6.446, 10.766], [5.825, 11.6, 11.155], [4.026, 2.457, 11.393], [1.653, 6.936, 11.523], [6.416, 9.182, 11.191], [1.921, 4.409, 11.744], [3.334, 11.828, 11.928], [1.66, 1.726, 11.918], [6.283, 4.036, 12.014], [7.071, 1.449, 12.41], [3.945, 6.61, 12.237], [0.491, 8.712, 13.17], [-0.007, 5.934, 13.118], [2.728, 9.711, 13.174], [0.917, 11.584, 13.287], [6.177, 7.608, 13.039], [4.1, 4.048, 13.446], [6.166, 10.906, 13.492], [4.868, 1.19, 13.532], [0.321, 3.417, 13.595], [2.607, 1.995, 14.246], [4.556, 8.674, 14.466], [2.056, 4.775, 14.609], [6.195, 3.109, 14.628], [5.439, 5.845, 14.54], [3.611, 11.382, 14.692], [7.223, 0.753, 14.99], [1.085, 7.112, 15.079], [-0.015, 10.112, 15.157], [6.829, 7.99, 15.898], [2.215, 9.261, 15.871], [7.681, 5.25, 15.977], [1.357, 12.034, 16.041], [0.554, 2.652, 16.004], [4.908, 1.247, 16.08], [3.291, 6.688, 16.05], [4.092, 3.932, 16.08], [5.856, 10.68, 16.141], [1.879, 4.66, 17.466], [6.33, 3.287, 17.478], [2.726, 1.969, 17.456], [0.972, 7.295, 17.509], [5.485, 5.961, 17.452], [0.077, 9.982, 17.558], [4.536, 8.664, 17.408], [7.193, 0.656, 17.495], [3.574, 11.302, 17.494], [7.684, 5.289, 18.907], [4.104, 3.975, 18.875], [0.533, 2.653, 18.876], [6.767, 7.958, 18.851], [3.235, 6.636, 18.867], [5.849, 10.666, 18.888], [2.294, 9.295, 18.852], [4.946, 1.294, 18.886], [1.391, 12.015, 18.9], [5.485, 5.971, 20.296], [1.864, 4.651, 20.322], [6.348, 3.312, 20.301], [4.543, 8.645, 20.201], [0.974, 7.27, 20.32], [3.602, 11.337, 20.276], [0.027, 9.954, 20.303], [2.745, 1.984, 20.283], [7.192, 0.64, 20.265]]}}, {"contact_face": "(111)", "contact_strains_percent": [2.7, -1.1], "area_angstrom2": 80.6, "formula": "Al25As40Ga20Pd74", "electron_barrier_eV": 0.99, "hole_barrier_eV": 0.75, "interface_energy_J_per_m2": -1.05, "depth_of_the_deepest_atom_whose_bonding_differs_from_the_bulks_angstrom": 4.3, "k_mesh": [6, 2, 1], "largest_force_eV_per_angstrom": 0.086, "relaxation_settled": true, "thickest_mixed_layer_angstrom": 4.2, "contact_atoms": 74, "contact_atoms_over_3.6_angstrom_from_the_semiconductors": 24, "structure_from_the_learned_potential": {"lattice_angstrom": [[4.015, 4.015, 0.0], [-12.044, 8.029, 0.0], [5.605, -3.872, 36.273]], "species": ["Pd", "Pd", "Pd", "Pd", "Pd", "Pd", "Pd", "Pd", "Pd", "Pd", "Pd", "Pd", "Al", "Al", "Al", "Al", "Al", "Pd", "Pd", "Pd", "Pd", "Pd", "Pd", "Pd", "Pd", "Pd", "Pd", "As", "Pd", "As", "Pd", "Pd", "As", "As", "As", "Ga", "Ga", "Ga", "Ga", "Ga", "As", "As", "As", "As", "As", "Al", "Al", "Al", "Al", "Al", "As", "As", "As", "As", "As", "Ga", "Ga", "Ga", "Ga", "Ga", "As", "As", "As", "As", "As", "Al", "Al", "Al", "Al", "Al", "As", "As", "As", "As", "As", "Ga", "Ga", "Ga", "Ga", "Ga", "As", "As", "As", "As", "As", "Al", "Al", "Al", "Al", "Al", "As", "As", "As", "As", "As", "Ga", "Ga", "Ga", "Pd", "Ga", "Pd", "Pd", "As", "Pd", "As", "Ga", "As", "As", "Pd", "Pd", "Pd", "Pd", "Pd", "Pd", "Pd", "Pd", "Pd", "Al", "Al", "Al", "Al", "As", "Al", "Pd", "Pd", "Pd", "Pd", "Pd", "Pd", "Pd", "Pd", "Pd", "Pd", "Pd", "Pd", "Pd", "Pd", "Pd", "Pd", "Pd", "Pd", "Pd", "Pd", "Pd", "Pd", "Pd", "Pd", "Pd", "Pd", "Pd", "Pd", "Pd", "Pd", "Pd", "Pd", "Pd", "Pd", "Pd", "Pd"], "cartesian_positions_angstrom": [[-4.347, 4.71, -13.49], [-2.346, 6.785, -13.461], [-1.668, 4.149, -13.477], [0.976, 3.415, -13.436], [-7.725, 8.13, -13.43], [0.339, 6.092, -13.446], [-5.036, 7.351, -13.429], [-7.063, 5.408, -13.424], [-8.299, 10.861, -13.36], [-10.324, 8.854, -13.346], [-1.025, 1.439, -13.34], [-5.673, 10.126, -13.36], [-6.168, 8.454, -11.585], [2.37, 3.743, -11.473], [-2.163, 2.823, -11.506], [-5.548, 5.502, -11.487], [-10.602, 7.408, -11.39], [-2.927, 5.285, -11.193], [-0.735, 7.138, -11.132], [-0.107, 4.476, -11.127], [-3.681, 7.911, -11.101], [-8.072, 6.665, -11.078], [0.439, 1.704, -11.011], [-8.568, 9.54, -10.987], [2.011, 5.351, -9.586], [-6.138, 9.716, -9.515], [-5.766, 6.938, -9.516], [-3.518, 6.165, -8.916], [-10.116, 8.337, -8.972], [-0.252, 6.008, -8.899], [-5.965, 4.258, -8.926], [-1.941, 4.044, -8.918], [0.119, 2.03, -8.599], [-8.318, 10.045, -8.541], [-7.931, 6.137, -8.574], [-3.992, 4.037, -7.235], [-3.98, 8.062, -7.143], [-0.073, 0.027, -7.122], [0.024, 4.043, -7.136], [-8.014, 8.095, -7.044], [-10.075, 8.015, -5.663], [-1.966, 8.033, -5.694], [-5.978, 8.026, -5.682], [1.981, 4.035, -5.666], [-2.011, 4.011, -5.707], [-6.022, 10.037, -4.256], [-2.007, 6.022, -4.256], [-6.022, 6.022, -4.256], [-10.037, 10.037, -4.256], [-2.007, 2.007, -4.256], [-8.029, 6.022, -2.844], [0.0, 6.022, -2.844], [-4.015, 6.022, -2.844], [-8.029, 10.037, -2.844], [0.0, 2.007, -2.844], [-8.029, 8.029, -1.422], [-4.015, 4.015, -1.422], [-4.015, 8.029, -1.422], [0.0, 0.0, -1.422], [0.0, 4.015, -1.422], [-10.037, 8.029, 0.0], [-2.007, 8.029, 0.0], [-6.022, 8.029, 0.0], [2.007, 4.015, 0.0], [-2.007, 4.015, 0.0], [-6.022, 10.037, 1.411], [-2.007, 6.022, 1.411], [-6.022, 6.022, 1.411], [-10.037, 10.037, 1.411], [-2.007, 2.007, 1.411], [-8.029, 6.022, 2.822], [0.0, 6.022, 2.822], [-4.015, 6.022, 2.822], [-8.029, 10.037, 2.822], [0.0, 2.007, 2.822], [-8.029, 8.029, 4.245], [-4.015, 4.015, 4.245], [-4.015, 8.029, 4.245], [0.0, 0.0, 4.245], [0.0, 4.015, 4.245], [-10.029, 8.067, 5.67], [-2.017, 8.003, 5.659], [-6.016, 7.993, 5.65], [2.008, 4.008, 5.673], [-2.012, 4.003, 5.721], [-5.957, 10.031, 6.988], [-6.032, 5.975, 7.069], [-1.992, 1.965, 7.118], [2.016, 2.039, 7.12], [-2.07, 6.039, 7.123], [-7.926, 10.043, 8.387], [-0.014, 6.087, 8.519], [-8.03, 5.974, 8.478], [0.022, 1.949, 8.599], [-4.13, 6.163, 8.589], [-0.64, 4.106, 9.801], [-7.888, 8.051, 9.79], [-3.186, 4.088, 9.884], [-5.604, 4.347, 9.962], [-11.573, 7.869, 9.99], [-4.479, 8.158, 10.094], [0.211, 2.334, 11.364], [2.607, 2.935, 11.458], [-9.705, 8.336, 11.519], [-5.181, 9.944, 11.6], [-5.558, 6.154, 11.608], [-2.725, 6.874, 11.661], [-2.053, 1.462, 11.711], [-0.211, 6.716, 11.93], [-6.896, 8.222, 12.106], [-1.826, 4.327, 12.147], [-0.148, 0.208, 13.394], [-6.022, 4.311, 13.539], [-4.043, 6.321, 13.703], [1.899, 2.207, 13.684], [-4.731, 9.199, 13.831], [0.928, 4.964, 13.814], [-0.621, 2.757, 13.994], [-9.63, 7.693, 14.048], [-3.538, 3.754, 14.094], [-1.481, 5.792, 14.163], [-7.587, 9.796, 14.16], [-6.617, 6.745, 14.227], [-1.965, 4.126, 15.942], [-8.02, 8.122, 15.935], [-1.359, 1.45, 15.969], [-10.756, 8.827, 15.973], [-4.674, 4.863, 16.026], [-5.282, 7.53, 16.094], [-2.646, 6.847, 16.084], [0.666, 3.458, 16.057], [-6.028, 10.18, 16.062], [-8.736, 10.853, 16.044], [0.017, 6.202, 16.095], [-7.324, 5.454, 16.156], [0.178, 1.944, 18.301], [-9.191, 9.301, 18.264], [2.192, 3.96, 18.316], [-7.18, 11.329, 18.284], [-8.502, 6.638, 18.312], [-5.799, 5.975, 18.369], [-3.132, 5.294, 18.313], [-6.499, 8.64, 18.325], [-3.797, 7.972, 18.406], [-1.129, 7.322, 18.336], [-2.464, 2.622, 18.328], [-0.478, 4.622, 18.324], [-0.302, 0.422, 20.556], [-9.648, 7.773, 20.519], [1.719, 2.412, 20.547], [-7.651, 9.805, 20.523], [-4.956, 9.126, 20.604], [-6.275, 4.456, 20.639], [-3.633, 3.78, 20.579], [-6.976, 7.114, 20.573], [-4.27, 6.453, 20.618], [-1.612, 5.784, 20.594], [1.035, 5.098, 20.58], [-0.967, 3.093, 20.588]]}, "structure_relaxed_in_r2scan": {"lattice_angstrom": [[4.015, 4.015, 0.0], [-12.044, 8.029, 0.0], [5.547, -3.824, 36.28]], "species": ["Pd", "Pd", "Pd", "Pd", "Pd", "Pd", "Pd", "Pd", "Pd", "Pd", "Pd", "Pd", "Al", "Al", "Al", "Al", "Al", "Pd", "Pd", "Pd", "Pd", "Pd", "Pd", "Pd", "Pd", "Pd", "Pd", "As", "Pd", "As", "Pd", "Pd", "As", "As", "As", "Ga", "Ga", "Ga", "Ga", "Ga", "As", "As", "As", "As", "As", "Al", "Al", "Al", "Al", "Al", "As", "As", "As", "As", "As", "Ga", "Ga", "Ga", "Ga", "Ga", "As", "As", "As", "As", "As", "Al", "Al", "Al", "Al", "Al", "As", "As", "As", "As", "As", "Ga", "Ga", "Ga", "Ga", "Ga", "As", "As", "As", "As", "As", "Al", "Al", "Al", "Al", "Al", "As", "As", "As", "As", "As", "Ga", "Ga", "Ga", "Pd", "Ga", "Pd", "Pd", "As", "Pd", "As", "Ga", "As", "As", "Pd", "Pd", "Pd", "Pd", "Pd", "Pd", "Pd", "Pd", "Pd", "Al", "Al", "Al", "Al", "As", "Al", "Pd", "Pd", "Pd", "Pd", "Pd", "Pd", "Pd", "Pd", "Pd", "Pd", "Pd", "Pd", "Pd", "Pd", "Pd", "Pd", "Pd", "Pd", "Pd", "Pd", "Pd", "Pd", "Pd", "Pd", "Pd", "Pd", "Pd", "Pd", "Pd", "Pd", "Pd", "Pd", "Pd", "Pd", "Pd", "Pd"], "cartesian_positions_angstrom": [[-4.339, 4.734, -13.505], [-2.35, 6.803, -13.45], [-1.66, 4.167, -13.477], [0.986, 3.41, -13.451], [-7.714, 8.14, -13.457], [0.336, 6.109, -13.46], [-5.038, 7.376, -13.465], [-7.062, 5.424, -13.444], [-8.299, 10.865, -13.398], [-10.307, 8.858, -13.359], [-1.027, 1.454, -13.376], [-5.668, 10.139, -13.384], [-6.179, 8.46, -11.602], [2.408, 3.784, -11.51], [-2.182, 2.835, -11.521], [-5.552, 5.503, -11.51], [-10.633, 7.389, -11.421], [-2.947, 5.282, -11.171], [-0.762, 7.144, -11.119], [-0.06, 4.504, -11.176], [-3.702, 7.902, -11.156], [-8.082, 6.689, -11.114], [0.423, 1.699, -11.052], [-8.558, 9.581, -10.997], [2.037, 5.35, -9.59], [-6.133, 9.713, -9.513], [-5.73, 6.94, -9.515], [-3.51, 6.058, -8.857], [-10.082, 8.334, -9.06], [-0.211, 6.04, -8.876], [-6.083, 4.286, -8.99], [-1.785, 4.011, -9.01], [0.155, 2.016, -8.587], [-8.307, 10.05, -8.508], [-7.931, 6.163, -8.572], [-3.994, 4.045, -7.245], [-3.978, 8.055, -7.156], [-0.087, 0.041, -7.12], [-0.005, 4.061, -7.122], [-8.031, 8.095, -7.029], [-10.088, 8.015, -5.65], [-1.973, 8.03, -5.686], [-5.981, 8.026, -5.679], [1.97, 4.031, -5.658], [-2.03, 4.005, -5.679], [-6.022, 10.037, -4.256], [-2.007, 6.022, -4.256], [-6.022, 6.022, -4.256], [-10.037, 10.037, -4.256], [-2.007, 2.007, -4.256], [-8.029, 6.022, -2.844], [0.0, 6.022, -2.844], [-4.015, 6.022, -2.844], [-8.029, 10.037, -2.844], [0.0, 2.007, -2.844], [-8.029, 8.029, -1.422], [-4.015, 4.015, -1.422], [-4.015, 8.029, -1.422], [0.0, 0.0, -1.422], [0.0, 4.015, -1.422], [-10.037, 8.029, 0.0], [-2.007, 8.029, 0.0], [-6.022, 8.029, 0.0], [2.007, 4.015, 0.0], [-2.007, 4.015, 0.0], [-6.022, 10.037, 1.411], [-2.007, 6.022, 1.411], [-6.022, 6.022, 1.411], [-10.037, 10.037, 1.411], [-2.007, 2.007, 1.411], [-8.029, 6.022, 2.822], [0.0, 6.022, 2.822], [-4.015, 6.022, 2.822], [-8.029, 10.037, 2.822], [0.0, 2.007, 2.822], [-8.029, 8.029, 4.245], [-4.015, 4.015, 4.245], [-4.015, 8.029, 4.245], [0.0, 0.0, 4.245], [0.0, 4.015, 4.245], [-10.028, 8.051, 5.665], [-2.016, 7.992, 5.659], [-6.015, 7.986, 5.638], [2.007, 4.0, 5.655], [-2.013, 4.002, 5.716], [-5.942, 10.009, 6.999], [-6.028, 5.971, 7.07], [-2.001, 1.947, 7.107], [2.012, 2.029, 7.106], [-2.059, 6.032, 7.148], [-7.934, 10.034, 8.37], [0.008, 6.035, 8.515], [-8.008, 5.999, 8.493], [0.014, 1.935, 8.564], [-4.135, 6.157, 8.588], [-0.658, 4.063, 9.795], [-7.912, 8.069, 9.812], [-3.23, 4.046, 9.84], [-5.668, 4.421, 9.989], [-11.596, 7.875, 9.938], [-4.492, 8.174, 10.069], [0.212, 2.358, 11.43], [2.577, 3.087, 11.436], [-9.76, 8.327, 11.547], [-5.309, 9.94, 11.547], [-5.56, 6.182, 11.664], [-2.723, 6.878, 11.67], [-2.056, 1.515, 11.685], [-0.215, 6.722, 11.93], [-6.939, 8.206, 12.136], [-1.878, 4.403, 12.095], [-0.116, 0.222, 13.418], [-5.997, 4.304, 13.574], [-4.028, 6.313, 13.719], [1.952, 2.198, 13.672], [-4.687, 9.219, 13.774], [0.965, 4.993, 13.819], [-0.597, 2.773, 13.997], [-9.618, 7.66, 14.058], [-3.514, 3.741, 14.106], [-1.463, 5.77, 14.168], [-7.592, 9.762, 14.162], [-6.61, 6.742, 14.229], [-1.942, 4.116, 15.959], [-7.996, 8.107, 15.964], [-1.33, 1.442, 15.964], [-10.723, 8.82, 15.961], [-4.651, 4.855, 16.033], [-5.26, 7.528, 16.07], [-2.631, 6.844, 16.074], [0.695, 3.456, 16.039], [-6.007, 10.172, 16.049], [-8.715, 10.854, 16.065], [0.034, 6.197, 16.092], [-7.301, 5.441, 16.138], [0.187, 1.937, 18.296], [-9.183, 9.296, 18.266], [2.201, 3.957, 18.318], [-7.168, 11.326, 18.283], [-8.491, 6.626, 18.298], [-5.797, 5.974, 18.354], [-3.118, 5.296, 18.299], [-6.484, 8.642, 18.325], [-3.786, 7.972, 18.407], [-1.123, 7.32, 18.328], [-2.449, 2.613, 18.325], [-0.461, 4.617, 18.317], [-0.316, 0.453, 20.563], [-9.673, 7.801, 20.516], [1.704, 2.442, 20.551], [-7.677, 9.835, 20.527], [-4.985, 9.16, 20.599], [-6.296, 4.498, 20.637], [-3.658, 3.812, 20.56], [-7.012, 7.154, 20.567], [-4.304, 6.484, 20.604], [-1.64, 5.815, 20.587], [1.016, 5.135, 20.572], [-0.988, 3.127, 20.574]]}}, {"contact_face": "(100)", "contact_strains_percent": [2.7, 2.7], "area_angstrom2": 64.5, "formula": "Al17As34Ga17Pd56", "electron_barrier_eV": 0.92, "hole_barrier_eV": 0.81, "interface_energy_J_per_m2": -1.06, "rough_electron_barriers_at_the_semiconductors_upper_and_lower_faces_from_the_field_in_its_middle_eV": [1.07, 0.78], "depth_of_the_deepest_atom_whose_bonding_differs_from_the_bulks_angstrom": 4.4, "k_mesh": [4, 4, 1], "largest_force_eV_per_angstrom": 0.091, "relaxation_settled": true, "thickest_mixed_layer_angstrom": 5.8, "contact_atoms": 56, "contact_atoms_over_3.6_angstrom_from_the_semiconductors": 10, "structure_from_the_learned_potential": {"lattice_angstrom": [[8.029, 0.0, 0.0], [0.0, 8.029, 0.0], [2.016, -1.957, 35.749]], "species": ["As", "Pd", "Pd", "Pd", "Pd", "Pd", "Pd", "Pd", "Al", "Al", "Pd", "Al", "As", "Pd", "Pd", "Pd", "Pd", "Pd", "As", "Pd", "Pd", "Pd", "Al", "As", "As", "As", "As", "Ga", "Ga", "Ga", "Ga", "As", "As", "As", "As", "Al", "Al", "Al", "Al", "As", "As", "As", "As", "Ga", "Ga", "Ga", "Ga", "As", "As", "As", "As", "Al", "Al", "Al", "Al", "As", "As", "As", "As", "Ga", "Ga", "Ga", "Ga", "As", "As", "As", "As", "Al", "Al", "Al", "Al", "As", "As", "As", "As", "Pd", "Pd", "Pd", "Ga", "Ga", "Al", "Pd", "Ga", "Pd", "Pd", "Pd", "Ga", "Pd", "Pd", "Ga", "As", "Pd", "Pd", "Pd", "Pd", "Pd", "Pd", "Pd", "As", "As", "Pd", "Pd", "Pd", "Pd", "Pd", "Pd", "Pd", "Pd", "Pd", "Pd", "Pd", "Pd", "Pd", "Pd", "Pd", "Pd", "Pd", "Pd", "Pd", "Pd", "Pd", "Pd", "Pd", "Pd"], "cartesian_positions_angstrom": [[1.933, 6.113, -14.432], [3.881, 0.078, -13.952], [1.898, 2.045, -13.833], [5.857, 2.042, -13.804], [7.875, 4.052, -13.741], [7.912, 8.042, -13.686], [5.923, 6.073, -13.618], [3.813, 4.147, -13.562], [5.887, 3.908, -12.16], [5.905, 0.167, -12.133], [0.937, 5.97, -12.147], [1.854, 0.294, -12.0], [1.857, 3.65, -12.002], [7.892, 2.065, -11.872], [3.914, 1.762, -11.839], [3.774, 6.537, -11.834], [3.871, 4.162, -10.486], [7.833, 7.803, -10.315], [5.813, 6.133, -10.296], [7.531, 4.378, -10.275], [5.919, 2.007, -10.05], [1.873, 2.036, -10.003], [2.144, 6.152, -9.966], [3.935, 2.028, -8.654], [7.904, 1.982, -8.613], [4.104, 6.038, -8.448], [0.266, 6.022, -8.418], [4.037, 3.943, -7.1], [8.027, 3.937, -7.088], [4.006, 0.107, -7.113], [7.992, 0.058, -7.072], [5.995, 0.007, -5.668], [6.03, 4.005, -5.67], [2.003, 0.01, -5.685], [2.023, 4.007, -5.683], [6.022, 6.022, -4.256], [6.022, 2.007, -4.256], [2.007, 6.022, -4.256], [2.007, 2.007, -4.256], [0.0, 6.022, -2.844], [0.0, 2.007, -2.844], [4.015, 6.022, -2.844], [4.015, 2.007, -2.844], [0.0, 0.0, -1.422], [0.0, 4.015, -1.422], [4.015, 0.0, -1.422], [4.015, 4.015, -1.422], [6.022, 0.0, 0.0], [6.022, 4.015, 0.0], [2.007, 0.0, 0.0], [2.007, 4.015, 0.0], [6.022, 6.022, 1.411], [6.022, 2.007, 1.411], [2.007, 6.022, 1.411], [2.007, 2.007, 1.411], [0.0, 6.022, 2.822], [0.0, 2.007, 2.822], [4.015, 6.022, 2.822], [4.015, 2.007, 2.822], [0.0, 0.0, 4.245], [0.0, 4.015, 4.245], [4.015, 0.0, 4.245], [4.015, 4.015, 4.245], [6.032, -0.038, 5.712], [6.03, 4.03, 5.71], [2.0, -0.004, 5.664], [2.002, 4.053, 5.621], [1.922, 2.045, 6.981], [6.017, 2.0, 7.084], [2.019, 6.032, 7.088], [6.067, 6.004, 7.206], [3.908, 1.874, 8.398], [3.952, 5.869, 8.619], [8.071, 2.025, 8.575], [0.132, 5.834, 8.616], [2.265, 3.784, 9.036], [6.006, 6.694, 9.834], [5.894, 1.637, 9.956], [0.212, 7.967, 10.005], [3.923, 0.026, 10.223], [4.453, 3.822, 10.204], [7.795, 3.925, 10.277], [1.71, 2.262, 11.079], [2.008, 7.844, 11.759], [2.34, 4.572, 11.85], [5.744, 4.934, 11.962], [6.705, 2.629, 12.133], [4.071, 2.155, 12.164], [6.84, -0.017, 12.204], [0.122, 5.821, 12.137], [3.866, 6.343, 12.767], [0.694, 1.683, 13.362], [7.75, 4.196, 14.042], [1.765, 6.185, 14.119], [4.118, 4.272, 14.164], [3.865, 0.202, 14.244], [5.943, 6.328, 14.304], [5.928, 2.034, 14.343], [2.689, 2.408, 14.4], [7.69, -0.001, 14.806], [5.929, 4.163, 16.217], [3.968, 2.124, 16.338], [5.841, 0.107, 16.366], [3.842, 6.154, 16.189], [1.872, 4.081, 16.014], [7.92, 2.151, 16.164], [1.821, 0.166, 16.101], [7.929, 6.061, 16.208], [3.874, 4.159, 18.091], [1.858, 2.133, 18.117], [3.806, 0.094, 18.135], [1.868, 6.108, 18.07], [7.958, 4.109, 18.1], [5.966, 2.158, 18.144], [7.938, 0.111, 18.142], [5.903, 6.107, 18.151], [1.849, 4.105, 20.081], [7.904, 2.123, 20.094], [1.852, 0.112, 20.045], [7.963, 6.105, 20.01], [5.993, 4.09, 20.04], [3.901, 2.109, 20.0], [5.906, 0.155, 19.983], [3.83, 6.166, 19.988]]}, "structure_relaxed_in_r2scan": {"lattice_angstrom": [[8.029, 0.0, 0.0], [0.0, 8.029, 0.0], [2.007, -1.959, 35.745]], "species": ["As", "Pd", "Pd", "Pd", "Pd", "Pd", "Pd", "Pd", "Al", "Al", "Pd", "Al", "As", "Pd", "Pd", "Pd", "Pd", "Pd", "As", "Pd", "Pd", "Pd", "Al", "As", "As", "As", "As", "Ga", "Ga", "Ga", "Ga", "As", "As", "As", "As", "Al", "Al", "Al", "Al", "As", "As", "As", "As", "Ga", "Ga", "Ga", "Ga", "As", "As", "As", "As", "Al", "Al", "Al", "Al", "As", "As", "As", "As", "Ga", "Ga", "Ga", "Ga", "As", "As", "As", "As", "Al", "Al", "Al", "Al", "As", "As", "As", "As", "Pd", "Pd", "Pd", "Ga", "Ga", "Al", "Pd", "Ga", "Pd", "Pd", "Pd", "Ga", "Pd", "Pd", "Ga", "As", "Pd", "Pd", "Pd", "Pd", "Pd", "Pd", "Pd", "As", "As", "Pd", "Pd", "Pd", "Pd", "Pd", "Pd", "Pd", "Pd", "Pd", "Pd", "Pd", "Pd", "Pd", "Pd", "Pd", "Pd", "Pd", "Pd", "Pd", "Pd", "Pd", "Pd", "Pd", "Pd"], "cartesian_positions_angstrom": [[1.99, 6.141, -14.494], [3.882, 0.065, -13.949], [1.904, 2.042, -13.825], [5.848, 2.037, -13.786], [7.852, 4.048, -13.735], [7.898, 8.044, -13.684], [5.915, 6.079, -13.596], [3.801, 4.15, -13.556], [5.872, 3.912, -12.155], [5.898, 0.149, -12.132], [0.973, 5.964, -12.207], [1.854, 0.29, -12.029], [1.838, 3.648, -11.989], [7.884, 2.051, -11.885], [3.925, 1.737, -11.832], [3.752, 6.552, -11.807], [3.822, 4.144, -10.526], [7.876, 7.757, -10.36], [5.805, 6.115, -10.317], [7.612, 4.402, -10.33], [5.93, 2.006, -10.044], [1.871, 1.987, -9.986], [2.111, 6.202, -9.985], [3.929, 2.058, -8.659], [7.907, 1.969, -8.605], [4.092, 6.047, -8.456], [0.266, 6.013, -8.411], [4.024, 3.959, -7.101], [8.03, 3.922, -7.102], [3.993, 0.109, -7.132], [7.988, 0.045, -7.075], [5.985, 0.007, -5.676], [6.026, 4.008, -5.677], [2.0, 0.012, -5.684], [2.016, 4.008, -5.675], [6.022, 6.022, -4.256], [6.022, 2.007, -4.256], [2.007, 6.022, -4.256], [2.007, 2.007, -4.256], [0.0, 6.022, -2.844], [0.0, 2.007, -2.844], [4.015, 6.022, -2.844], [4.015, 2.007, -2.844], [0.0, 0.0, -1.422], [0.0, 4.015, -1.422], [4.015, 0.0, -1.422], [4.015, 4.015, -1.422], [6.022, 0.0, 0.0], [6.022, 4.015, 0.0], [2.007, 0.0, 0.0], [2.007, 4.015, 0.0], [6.022, 6.022, 1.411], [6.022, 2.007, 1.411], [2.007, 6.022, 1.411], [2.007, 2.007, 1.411], [0.0, 6.022, 2.822], [0.0, 2.007, 2.822], [4.015, 6.022, 2.822], [4.015, 2.007, 2.822], [0.0, 0.0, 4.245], [0.0, 4.015, 4.245], [4.015, 0.0, 4.245], [4.015, 4.015, 4.245], [6.031, -0.041, 5.708], [6.031, 4.028, 5.699], [2.002, -0.004, 5.662], [2.006, 4.066, 5.617], [1.916, 2.054, 6.982], [6.002, 2.0, 7.094], [2.035, 6.034, 7.111], [6.057, 6.001, 7.219], [3.902, 1.857, 8.392], [3.972, 5.83, 8.622], [8.064, 2.015, 8.573], [0.132, 5.827, 8.615], [2.243, 3.742, 9.048], [6.018, 6.752, 9.838], [5.887, 1.644, 9.985], [0.217, 7.973, 9.976], [3.896, -0.001, 10.16], [4.421, 3.802, 10.22], [7.8, 3.932, 10.3], [1.702, 2.252, 11.052], [2.004, 7.85, 11.728], [2.372, 4.538, 11.888], [5.71, 4.956, 11.951], [6.649, 2.642, 12.124], [4.051, 2.111, 12.16], [6.866, -0.037, 12.208], [0.129, 5.791, 12.09], [3.842, 6.351, 12.798], [0.657, 1.732, 13.32], [7.722, 4.222, 14.02], [1.721, 6.221, 14.094], [4.134, 4.247, 14.182], [3.851, 0.204, 14.3], [5.916, 6.345, 14.322], [5.923, 2.023, 14.328], [2.654, 2.397, 14.414], [7.722, 0.011, 14.815], [5.943, 4.157, 16.215], [3.976, 2.159, 16.327], [5.861, 0.122, 16.365], [3.852, 6.141, 16.19], [1.877, 4.106, 15.978], [7.934, 2.161, 16.148], [1.819, 0.155, 16.128], [7.912, 6.061, 16.204], [3.876, 4.166, 18.104], [1.857, 2.152, 18.11], [3.794, 0.109, 18.106], [1.866, 6.097, 18.072], [7.973, 4.106, 18.091], [5.968, 2.161, 18.147], [7.944, 0.122, 18.134], [5.903, 6.108, 18.152], [1.846, 4.113, 20.106], [7.91, 2.111, 20.101], [1.84, 0.105, 20.06], [7.954, 6.121, 20.001], [6.038, 4.082, 20.028], [3.882, 2.108, 20.004], [5.906, 0.158, 19.984], [3.822, 6.203, 19.976]]}}, {"contact_face": "(100)", "contact_strains_percent": [-3.1, -3.1], "area_angstrom2": 64.5, "formula": "Al20As32Ga17Pd65", "electron_barrier_eV": 1.08, "hole_barrier_eV": 0.66, "interface_energy_J_per_m2": -1.25, "rough_electron_barriers_at_the_semiconductors_upper_and_lower_faces_from_the_field_in_its_middle_eV": [1.28, 0.88], "depth_of_the_deepest_atom_whose_bonding_differs_from_the_bulks_angstrom": 4.2, "k_mesh": [4, 4, 1], "largest_force_eV_per_angstrom": 0.084, "relaxation_settled": true, "thickest_mixed_layer_angstrom": 6.7, "contact_atoms": 65, "contact_atoms_over_3.6_angstrom_from_the_semiconductors": 23, "structure_from_the_learned_potential": {"lattice_angstrom": [[8.029, 0.0, 0.0], [0.0, 8.029, 0.0], [2.627, -3.864, 37.792]], "species": ["Pd", "Pd", "Pd", "Pd", "Pd", "Pd", "Pd", "Pd", "Pd", "Al", "Al", "Al", "Pd", "Pd", "Pd", "Pd", "Pd", "Pd", "Ga", "Pd", "As", "As", "Pd", "As", "Pd", "Pd", "As", "Ga", "Ga", "Ga", "Ga", "As", "As", "As", "As", "Al", "Al", "Al", "Al", "As", "As", "As", "As", "Ga", "Ga", "Ga", "Ga", "As", "As", "As", "As", "Al", "Al", "Al", "Al", "As", "As", "As", "As", "Ga", "Ga", "Ga", "Ga", "As", "As", "As", "As", "Al", "Al", "Al", "Al", "As", "As", "As", "As", "Pd", "Ga", "Ga", "Ga", "Ga", "As", "Pd", "Pd", "As", "Pd", "Pd", "As", "As", "Pd", "Pd", "Pd", "Pd", "Pd", "Pd", "Al", "Al", "Al", "Al", "Pd", "Pd", "Pd", "Pd", "Pd", "Pd", "Pd", "Pd", "Al", "Pd", "Pd", "Pd", "Pd", "Pd", "Pd", "Pd", "Pd", "Pd", "Pd", "Pd", "Pd", "Pd", "Pd", "Pd", "Pd", "Pd", "Pd", "Pd", "Pd", "Pd", "Pd", "Pd", "Pd", "Pd", "Pd", "Pd"], "cartesian_positions_angstrom": [[3.435, 7.649, -13.417], [0.805, 4.989, -13.377], [3.503, 4.952, -13.374], [0.834, 2.26, -13.343], [3.526, 2.284, -13.321], [6.176, 2.291, -13.306], [6.151, 5.008, -13.29], [0.723, 7.652, -13.244], [6.131, 7.664, -13.238], [7.556, 3.669, -11.716], [2.082, 6.289, -11.658], [4.785, 0.958, -11.535], [2.165, 3.663, -11.376], [2.251, 0.826, -11.267], [4.587, 6.382, -11.303], [5.019, 3.588, -11.086], [7.451, 1.155, -11.028], [7.505, 6.151, -10.999], [3.165, 4.599, -9.373], [0.474, 3.4, -9.283], [5.739, 5.546, -9.35], [6.149, 2.374, -9.272], [2.823, 7.026, -9.196], [1.129, 1.064, -9.112], [5.468, 0.004, -9.239], [3.499, 2.082, -9.004], [0.588, 5.977, -8.745], [8.054, 7.88, -7.138], [3.944, 0.315, -7.215], [8.052, 4.108, -6.994], [3.968, 3.667, -7.107], [5.99, 0.011, -5.754], [5.981, 4.012, -5.71], [2.022, -0.007, -5.669], [2.031, 4.012, -5.617], [6.022, 6.022, -4.256], [6.022, 2.007, -4.256], [2.007, 6.022, -4.256], [2.007, 2.007, -4.256], [0.0, 6.022, -2.844], [0.0, 2.007, -2.844], [4.015, 6.022, -2.844], [4.015, 2.007, -2.844], [0.0, 0.0, -1.422], [0.0, 4.015, -1.422], [4.015, 0.0, -1.422], [4.015, 4.015, -1.422], [6.022, 0.0, 0.0], [6.022, 4.015, 0.0], [2.007, 0.0, 0.0], [2.007, 4.015, 0.0], [6.022, 6.022, 1.411], [6.022, 2.007, 1.411], [2.007, 6.022, 1.411], [2.007, 2.007, 1.411], [0.0, 6.022, 2.822], [0.0, 2.007, 2.822], [4.015, 6.022, 2.822], [4.015, 2.007, 2.822], [0.0, 0.0, 4.245], [0.0, 4.015, 4.245], [4.015, 0.0, 4.245], [4.015, 4.015, 4.245], [6.024, -0.014, 5.705], [6.032, 4.011, 5.684], [2.003, 0.015, 5.688], [2.0, 4.01, 5.607], [2.079, 2.063, 7.083], [6.148, 2.01, 7.104], [5.928, 5.999, 7.133], [1.973, 5.981, 7.051], [7.974, 6.058, 8.51], [4.144, 1.89, 8.538], [3.906, 5.769, 8.52], [0.112, 2.082, 8.617], [2.438, 3.775, 9.092], [3.31, 7.85, 9.638], [0.793, -0.019, 9.788], [0.072, 4.157, 10.091], [4.131, 3.103, 10.858], [5.024, 7.63, 11.494], [1.844, 3.588, 11.881], [7.496, 7.36, 11.903], [6.361, 4.229, 11.958], [4.026, 5.413, 12.154], [6.092, 1.768, 12.182], [1.492, 5.97, 12.264], [0.772, 1.404, 12.285], [3.384, 1.354, 12.468], [4.963, 7.599, 13.937], [7.187, 5.486, 13.955], [1.813, 7.726, 14.023], [7.787, 2.761, 14.114], [1.968, 4.859, 14.357], [5.066, 2.177, 14.448], [2.226, 2.355, 14.458], [7.409, 7.988, 14.561], [4.655, 5.163, 14.59], [3.52, 0.975, 16.081], [6.186, 3.817, 16.116], [0.659, 6.435, 16.229], [3.462, 3.632, 16.218], [0.841, 1.241, 16.23], [3.334, 6.397, 16.232], [6.027, 6.501, 16.282], [6.188, 1.13, 16.309], [0.72, 3.859, 16.457], [2.061, 5.103, 18.271], [2.128, 2.437, 18.298], [2.085, 7.803, 18.277], [7.408, 5.138, 18.287], [7.48, 2.48, 18.289], [7.459, 7.813, 18.337], [4.739, 5.092, 18.291], [4.791, 2.424, 18.294], [4.751, 7.78, 18.305], [0.752, 3.793, 20.346], [0.769, 1.118, 20.358], [0.752, 6.464, 20.347], [6.1, 3.784, 20.327], [6.117, 1.106, 20.354], [6.093, 6.461, 20.359], [3.418, 3.779, 20.345], [3.439, 1.095, 20.349], [3.416, 6.453, 20.349], [7.444, 2.453, 22.398], [7.468, 7.798, 22.407], [7.446, 5.126, 22.384], [4.751, 2.446, 22.364], [4.783, 7.789, 22.402], [4.75, 5.116, 22.387], [2.078, 2.459, 22.42], [2.099, 7.798, 22.403], [2.078, 5.117, 22.421]]}, "structure_relaxed_in_r2scan": {"lattice_angstrom": [[8.029, 0.0, 0.0], [0.0, 8.029, 0.0], [2.624, -3.858, 37.995]], "species": ["Pd", "Pd", "Pd", "Pd", "Pd", "Pd", "Pd", "Pd", "Pd", "Al", "Al", "Al", "Pd", "Pd", "Pd", "Pd", "Pd", "Pd", "Ga", "Pd", "As", "As", "Pd", "As", "Pd", "Pd", "As", "Ga", "Ga", "Ga", "Ga", "As", "As", "As", "As", "Al", "Al", "Al", "Al", "As", "As", "As", "As", "Ga", "Ga", "Ga", "Ga", "As", "As", "As", "As", "Al", "Al", "Al", "Al", "As", "As", "As", "As", "Ga", "Ga", "Ga", "Ga", "As", "As", "As", "As", "Al", "Al", "Al", "Al", "As", "As", "As", "As", "Pd", "Ga", "Ga", "Ga", "Ga", "As", "Pd", "Pd", "As", "Pd", "Pd", "As", "As", "Pd", "Pd", "Pd", "Pd", "Pd", "Pd", "Al", "Al", "Al", "Al", "Pd", "Pd", "Pd", "Pd", "Pd", "Pd", "Pd", "Pd", "Al", "Pd", "Pd", "Pd", "Pd", "Pd", "Pd", "Pd", "Pd", "Pd", "Pd", "Pd", "Pd", "Pd", "Pd", "Pd", "Pd", "Pd", "Pd", "Pd", "Pd", "Pd", "Pd", "Pd", "Pd", "Pd", "Pd", "Pd"], "cartesian_positions_angstrom": [[3.558, 7.564, -13.444], [0.732, 4.982, -13.515], [3.462, 4.882, -13.441], [0.771, 2.251, -13.515], [3.463, 2.197, -13.441], [6.128, 2.223, -13.417], [6.067, 4.962, -13.363], [0.828, 7.662, -13.37], [6.232, 7.58, -13.234], [7.42, 3.687, -11.812], [2.128, 6.233, -11.804], [4.895, 0.816, -11.574], [1.984, 3.57, -11.537], [2.388, 0.801, -11.258], [4.595, 6.277, -11.105], [4.803, 3.404, -11.243], [7.606, 1.216, -11.163], [7.67, 6.152, -11.135], [2.984, 4.327, -9.522], [0.32, 3.624, -9.384], [4.536, 6.039, -8.476], [6.16, 2.397, -9.44], [2.277, 6.756, -9.398], [1.258, 1.332, -9.091], [5.982, -0.088, -9.287], [3.752, 1.887, -8.939], [-0.047, 6.117, -8.714], [8.112, 8.092, -7.176], [4.017, 0.135, -7.172], [8.01, 4.189, -7.012], [4.026, 3.68, -7.155], [6.054, 0.038, -5.713], [5.986, 3.994, -5.677], [2.043, -0.0, -5.665], [2.037, 4.017, -5.675], [6.022, 6.022, -4.256], [6.022, 2.007, -4.256], [2.007, 6.022, -4.256], [2.007, 2.007, -4.256], [0.0, 6.022, -2.844], [0.0, 2.007, -2.844], [4.015, 6.022, -2.844], [4.015, 2.007, -2.844], [0.0, 0.0, -1.422], [0.0, 4.015, -1.422], [4.015, 0.0, -1.422], [4.015, 4.015, -1.422], [6.022, 0.0, 0.0], [6.022, 4.015, 0.0], [2.007, 0.0, 0.0], [2.007, 4.015, 0.0], [6.022, 6.022, 1.411], [6.022, 2.007, 1.411], [2.007, 6.022, 1.411], [2.007, 2.007, 1.411], [0.0, 6.022, 2.822], [0.0, 2.007, 2.822], [4.015, 6.022, 2.822], [4.015, 2.007, 2.822], [0.0, 0.0, 4.245], [0.0, 4.015, 4.245], [4.015, 0.0, 4.245], [4.015, 4.015, 4.245], [6.014, 0.049, 5.691], [6.026, 4.035, 5.677], [2.0, 0.056, 5.67], [2.002, 4.034, 5.617], [1.942, 2.094, 7.095], [5.955, 2.059, 7.148], [6.046, 6.054, 7.09], [2.015, 6.025, 7.022], [8.07, 5.946, 8.509], [3.928, 2.328, 8.569], [4.011, 6.203, 8.406], [-0.052, 1.962, 8.538], [2.908, 4.52, 9.772], [3.297, 8.189, 9.693], [0.767, -0.065, 9.742], [0.32, 3.93, 9.977], [4.331, 3.01, 11.1], [5.159, 7.485, 11.418], [1.87, 3.374, 11.994], [7.612, 7.165, 11.9], [6.583, 4.094, 11.917], [4.152, 5.351, 12.22], [6.171, 1.592, 12.263], [1.745, 5.802, 11.984], [0.814, 1.215, 12.304], [3.436, 1.122, 12.39], [5.022, 7.509, 13.937], [7.066, 5.424, 13.969], [1.805, 7.626, 14.018], [7.856, 2.785, 14.065], [1.973, 4.85, 14.309], [5.106, 2.087, 14.468], [2.283, 2.288, 14.407], [7.414, 7.901, 14.586], [4.628, 5.095, 14.657], [3.544, 0.903, 16.056], [6.201, 3.734, 16.12], [0.632, 6.361, 16.231], [3.43, 3.57, 16.219], [0.863, 1.199, 16.187], [3.305, 6.342, 16.258], [6.002, 6.44, 16.33], [6.206, 1.067, 16.341], [0.736, 3.803, 16.439], [2.043, 5.055, 18.301], [2.113, 2.393, 18.332], [2.062, 7.762, 18.281], [7.399, 5.076, 18.315], [7.477, 2.422, 18.317], [7.453, 7.755, 18.362], [4.722, 5.037, 18.303], [4.776, 2.381, 18.315], [4.73, 7.741, 18.329], [0.746, 3.741, 20.395], [0.743, 1.069, 20.41], [0.733, 6.414, 20.401], [6.092, 3.732, 20.379], [6.098, 1.058, 20.404], [6.078, 6.406, 20.405], [3.419, 3.744, 20.407], [3.416, 1.064, 20.4], [3.397, 6.41, 20.389], [7.441, 2.398, 22.501], [7.421, 7.74, 22.499], [7.45, 5.055, 22.492], [4.759, 2.414, 22.486], [4.745, 7.758, 22.475], [4.766, 5.071, 22.489], [2.056, 2.438, 22.51], [2.049, 7.77, 22.478], [2.067, 5.076, 22.498]]}}], "notes_on_the_results": {"notes": ["in all of its cells the two crystals have mixed, so the interface isn't abrupt: the barrier there is that of the mixed layer found, and not of the contact's own crystal and face, and the interface energy includes the heat of that reaction, as far as this thin cell and short search let it go", "the search could add or remove atoms at the chemical potentials given, as if from a reservoir, and the interface energy includes what that gained; had the two crystals been their only source, with pure elements left over or the alloy's proportions shifted, the same cells would give −0.95 J/m², or less if those elements reacted in turn", "along (001) this ordered alloy is a stack of pure planes, and the search tried only three of each face's four endings, so which parent compound's layer meets the contact, and a surplus of up to a plane, may come from that limit or from only a slight preference"]}, "run_times": ["structure search with the learned potential PET-MAD, 8 runs (114 to 185 atoms): 553 to 985 s each on 16 vCPUs (AMD EPYC, Intel Xeon).", "r²SCAN relaxation in our DFT code, 4 runs (124 to 185 atoms): 173 to 665 s each on 16 vCPUs (AMD EPYC).", "r²SCAN single point in our DFT code (185 atoms): 711 s on 60 vCPUs (Intel Xeon).", "r²SCAN single point in our DFT code, 3 runs (124 to 159 atoms): 224 to 375 s each on 16 vCPUs (AMD EPYC)."]}